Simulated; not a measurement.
{"formula": "LaSb3O9", "space_group": "Cmcm", "property": "doping limits", "method": {"name": "r²SCAN supercells of the charged native defects, at one k-point, corrected for their size, and set against HSE06's band edges", "program": "VASP 6.6.1, with our DFT code for the band edges and the permittivity, and pydefect 0.10.1 for the correction", "known_error": "Where two crystals' limits differed by 0.75 eV or more, the one with the lower value had reached the higher measured carrier density in 26 of 26 p-type pairs, mostly against three oxides, and 36 of 47 n-type ones, and in wide gaps the limits can be too hopeful by 0.7 eV or more."}, "notes": ["The limits are from vacancies of La, Sb and O; interstitial La, Sb and O; the antisites O on La, O on Sb, La on O, Sb on O, Sb on La and La on Sb. Of the sites of O, only three were calculated. Net charges are in brackets, with any spin. With its electrons paired, each is taken at its usual charges, or, if it has none, at growing charges of both signs, up to one that is too great for it, and beyond 4 only as far as its ions' full charges lead. Unpaired electrons are tried where one of those states has a level for them. A listed state needn't be the defect's stable one anywhere in the gap, and at a high charge may include carriers that the host traps beside it. The supercell has 104 atoms, and its images lie 11.0 Å apart. There, at one mean-value k-point, away from Γ, VASP relaxed 132 defect structures with PBEsol, and then, with r²SCAN, each defect's best at each charge that it held. A relaxation stops, often at its first step in the second functional, once it is predicted to gain under 4 meV more in the first or 8 meV in the second, and that gain is counted. One that runs out of steps may have up to 50 meV left. The size correction (after Kumagai and Oba) uses a static permittivity of 12.7 to 19.9 by axis.", "A limit is the Fermi level at which the first of these native defects costs nothing, and says nothing of whether a dopant dissolves or is shallow.", "The remaining notes are on the crystal's structure and ground state.", "The gap in r²SCAN is typically 20 to 30% too narrow, by our tests."], "caution": "Some of these results are doubtful; see the notes after them.", "values": {"host_band_gap_eV": 3.51, "p_type_limit_above_valence_band_eV": null, "n_type_limit_below_conduction_band_eV": -0.34, "growth_for_these_limits": "the best for each doping", "are_only_lower_bounds": true}, "structure": {"cell": {"a": 6.556, "b": 8.894, "c": 11.816}, "sites": [["La", "4c", 0, 0.2552, 0.25], ["Sb", "4a", 0, 0, 0], ["Sb", "8f", 0, 0.3783, 0.5917], ["O", "4c", 0, 0.5607, 0.25], ["O", "8f", 0, 0.1638, 0.6151], ["O", "8f", 0, 0.3961, 0.074], ["O", "16h", 0.196, 0.112, 0.0984]], "relaxed_in": "r²SCAN", "starting_structure": "a measured one from the Crystallography Open Database"}, "ground_state": {"method": "r²SCAN", "program": "our DFT code", "energy_above_hull_meV_per_atom": 0, "magnetic_order": "none"}, "notes_on_the_results": {"notes": ["Aligned by the mean electrostatic potential, HSE06's valence-band top lies 0.87 eV below r²SCAN's, and its conduction-band bottom 0.28 eV above r²SCAN's, whose gap is 2.37 eV with the supercell's settings. These values leave out spin–orbit coupling, which hardly changes the ground state's gap. The chemical potentials are bounded by the crystal's competing phases, calculated in our DFT code with r²SCAN at 0 K, and by O₂ at 1000 K and 1 bar, with free energies from CODATA and the NIST-JANAF tables. Any lower form of its own formula is ignored.", "p-type limit: not settled, since the atoms didn't settle around one form of Sb on O (5+), which might pin first. The structures that did settle put it at 1.36 eV or more, counted from the valence-band top into the gap. With the Fermi level at that value, interstitial La (3+) and interstitial Sb (3+) cost nothing. This is with chemical potentials, counted from the elements at 0 K, of −8.85 eV for La, −2.47 eV for Sb and −1.10 eV for O, in equilibrium with O₂ gas at 1000 K and 1 bar.", "In that growth, with the Fermi level at the valence-band top, the formation energies, in the order in which the donors would pin it, are −4.09 eV for interstitial La (3+), −4.09 eV for interstitial Sb (3+), −4.91 eV for Sb on O (5+), −1.85 eV for the O vacancy (2+), −4.51 eV for La on O (5+), −3.01 eV for Sb on O (4+, spin 1/2), −2.89 eV for La on O (4+, spin 1/2), −1.69 eV for La on O (3+), −1.41 eV for Sb on O (3+), 0.87 eV for Sb on O (2+, spin 1/2), 0.46 eV for the O vacancy (+, spin 1/2), 0.98 eV for La on O (2+, spin 1/2), 1.53 eV for Sb on La (+, spin 1/2), 3.48 eV for La on O (+), 3.86 eV for Sb on O (+), 9.08 eV for O on La (+) and 9.94 eV for O on Sb (+, spin 1). Interstitial La (3+) has 7 O at 2.35 to 2.70 Å, and one La atom has moved 1.7 Å away from it.", "n-type limit: −0.34 eV, counted from the conduction-band bottom into the gap, and so inside the band. Only with the Fermi level there would the La vacancy (3−) cost nothing. In a gap this wide, the error in that edge leaves it open whether n-type doping is hindered. This is in the growth that favours n-type doping most, with chemical potentials, counted from the elements at 0 K, of −7.87 eV for La, −1.57 eV for Sb and −1.51 eV for O, in equilibrium with solid LaSbO₄ from the Materials Project and solid LaSb₅O₁₂ from the Materials Project.", "In that growth, with the Fermi level at the conduction-band bottom, the formation energies, in the order in which the acceptors would pin it, are 1.03 eV for the La vacancy (3−), 0.96 eV for La on Sb (2−), 1.29 eV for interstitial O (2−), 3.45 eV for the Sb vacancy (5−), 4.63 eV for the Sb vacancy (4−, spin 1/2), 6.87 eV for O on Sb (5−), 5.76 eV for O on La (3−), 4.05 eV for the La vacancy (2−, spin 1/2), 7.40 eV for O on Sb (3−), 5.37 eV for O on La (2−, spin 1/2), 2.80 eV for interstitial O (−, spin 1/2), 4.13 eV for La on Sb (−, spin 1/2), 8.76 eV for O on Sb (2−, spin 1/2), 4.63 eV for Sb on O (−), 5.46 eV for La on O (−), 8.06 eV for O on La (−) and 10.56 eV for O on Sb (−, spin 1). Where a defect costs more at a greater charge, by these energies it never takes that charge with the Fermi level in the gap. Around the La vacancy (3−), its 7 nearest O (at first 2.43 to 2.72 Å away) move by up to 0.6 Å outwards.", "HSE06 often falls short in a gap this wide. DD-RSH-CAM, a hybrid whose exact exchange follows the crystal's screening in r²SCAN, puts the band edges 5.1 eV apart, by our DFT code and without spin–orbit coupling. In oxides that is often 0.5 eV or more too wide. With its edges in place of HSE06's, the same defects would give an n-type limit of 0.07 eV. In our tests on four oxides and nitrides, published n-type limits lay within about 0.2 eV of DD-RSH-CAM's, and three p-type ones between the two hybrids'.", "Interstitial Sb (5+), interstitial Sb (4+), O on La (3+), O on La (2+), O on Sb (3+), O on Sb (2+), Sb on O (7+), Sb on O (6+) and Sb on La (2+) are left out, since each doesn't hold that charge here, and takes electrons from the valence band or from distant atoms. O on La (5−), O on La (4−), O on Sb (7−), O on Sb (6−), La on O (3−), La on O (2−), Sb on O (3−) and Sb on O (2−) are left out, since each doesn't hold that charge here, and gives electrons to the conduction band or to distant atoms. O on Sb (4−) is left out, since it gave no energy, so a limit may in truth lie deeper in the gap. Whether a defect holds a charge was tested only in PBEsol or r²SCAN, so a state that is left out might be held with the Fermi level between r²SCAN's band edge and HSE06's. The n-type limit lies beyond r²SCAN's own band edge, so such a state could pin the Fermi level sooner. One of the runs for each of La on O (5+), Sb on O (5+), Sb on O (7+), O on La (−), O on La (3−), O on La (5−), O on Sb (−, spin 1), O on Sb (3−), O on Sb (5−) and O on Sb (7−) gave no usable energy, so a cheaper form may have been missed. A hole or an electron in a wide orbital that is made of a band's own states is taken to move with that band's edge from r²SCAN to HSE06. The formation energies above include that change, which is 1.73 eV for O on La (+), 0.87 eV for Sb on La (+, spin 1/2), 0.87 eV for the La vacancy (2−, spin 1/2) and 0.87 eV for La on Sb (−, spin 1/2).", "The remaining notes are on the crystal's structure and ground state.", "The crystal's relaxation began in space group P2_1/m with 26 atoms in the primitive cell, and ended within 0.03 Å of the higher symmetry of space group Cmcm."]}, "run_times": {"this_property": ["Our DFT code, r²SCAN single point (26 atoms, 24 k-points): 29 s on 4 vCPUs (Intel Xeon).", "Our DFT code, r²SCAN single point (26 atoms, 120 k-points): 14 s on 16 vCPUs (AMD EPYC).", "Our DFT code, HSE06 single point (26 atoms, 24 k-points): 1.8 min on 16 vCPUs (AMD EPYC).", "Our DFT code, r²SCAN single point with band energies (26 atoms, 72 k-points, bands at 4 k-points): 9 s on 16 vCPUs (AMD EPYC).", "Our DFT code, r²SCAN DFPT Γ-point phonons, permittivity and Born charges with their ground state (26 atoms, 48 k-points, further k-points of its own for the field's response): 2.1 min on 16 vCPUs (AMD EPYC).", "pydefect, finite-size charge corrections, 154 runs: 1 to 4 s each on 4 vCPUs, summing to 5.8 min.", "Our DFT code, r²SCAN DFPT permittivity and Born charges with their ground state (26 atoms, 48 k-points, further k-points of its own for the field's response): 70 s on 16 vCPUs (AMD EPYC).", "Our DFT code, RPA@r²SCAN dielectric matrix at one q-point with its ground state (26 atoms, 3 k-points, 1,437 empty bands, 150 eV screening cutoff): 53 s on 16 vCPUs (AMD EPYC).", "Our DFT code, DD-RSH-CAM single point (26 atoms, 24 k-points): 2.7 min on 16 vCPUs (AMD EPYC).", "Its runs, timed or not, include those on the perfect crystal, and any on an element, but not those behind its hull of competing phases."]}}